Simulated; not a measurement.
{"formula": "Pd5AuAl", "space_group": "P4/mmm", "property": "relaxed structure and formation energy", "method": {"name": "r²SCAN", "program": "dft", "known_error": "On alloys and other crystals with few anions or none in our tests, it missed measured formation enthalpies by 0.05 eV per atom and volumes by 1.5% on average. Its competing phases and elements may have used any of our builds. Put on one zero, their energies agreed within 0.13 meV per atom in nine of ten, but about one magnetic run in fifty ended in another state."}, "notes": ["A learned potential took the relaxation's first steps, and DFT finished it. No distortion of lower symmetry was looked for, except any that an order of spins or orbitals brings, so the crystal may be unstable against one.", "The values with spin–orbit coupling rest on a further run, with no atom moved. All the others leave it out.", "The hull is built from a list of measured and predicted phases of these elements, in the same method. Most of those were relaxed by a learned potential and then loosely by DFT, which in a few left the potential's cell as it was.", "In our tests the cohesive energies of 22 transition metals missed by 0.4 eV per atom on average, and a compound carries its elements' errors in proportion.", "The states at the Fermi level are averaged over about 0.1 eV.", "A label such as Pd1 counts that element's sites, in the structure's order.", "The formation energy is relative to fcc Pd (ferromagnetic in r²SCAN, unlike the real metal; the moments lower that metal by about 10 meV per Pd atom), fcc Au and fcc Al.", "Our list of phases has no other structure of this formula, so none was compared."], "structure": {"cell": {"a": 3.997, "c": 6.91}, "sites": [["Pd", "1a", 0, 0, 0], ["Pd", "4i", 0, 0.5, 0.2893], ["Au", "1c", 0.5, 0.5, 0], ["Al", "1b", 0, 0, 0.5]], "relaxed_in": "r²SCAN", "before_relaxation": {"source": "a calculated one from the Alexandria database", "space_group": "P4/mmm", "cell": {"a": 4.025, "c": 7.018}, "sites": [["Pd", "1a", 0, 0, 0], ["Pd", "4i", 0, 0.5, 0.2895], ["Au", "1c", 0.5, 0.5, 0], ["Al", "1b", 0, 0, 0.5]]}}, "values": {"formation_energy_eV_per_atom": -0.335, "energy_above_hull_meV_per_atom": 81, "cohesive_energy_eV_per_atom": 4.27, "band_gap_eV": 0.0, "states_at_fermi_level_per_eV_per_atom": 0.45, "unenhanced_sommerfeld_coefficient_mJ_per_K2_per_mol_of_atoms": 1.07, "density_g_per_cm3": 11.37, "volume_Å3_per_atom": 15.77, "magnetic_order": "none", "formation_energy_with_spin_orbit_eV_per_atom": -0.337, "band_gap_with_spin_orbit_eV": 0.0, "states_at_fermi_level_with_spin_orbit_per_eV_per_atom": 0.45, "dimensions_of_bonding": 3, "is_polar": false, "nearest_neighbours_Å": {"Pd–Al": 2.47, "Pd–Au": 2.83}, "neighbours": {"Pd1": "4 Au at 2.83 Å and 8 Pd at 2.83 Å [cuboctahedron]", "Pd2": "2 Al at 2.47 Å (108° apart), 7 Pd (6 at 2.83 and 1 at 2.91 Å) and 2 Au at 2.83 Å", "Au": "12 Pd at 2.83 Å [cuboctahedron]", "Al": "8 Pd at 2.47 Å [cube]"}, "shortest_distances_of_other_pairs_Å": {"Au–Au": 4.0, "Al–Al": 4.0}, "lowest_mixture_of_other_formulas": [{"formula": "Pd8AuAl2", "space_group": "C2/m", "share_of_atoms": 0.524, "formation_energy_eV_per_atom": -0.502, "structure_is_from": "Alexandria"}, {"formula": "Pd5Al", "space_group": "Pnma", "share_of_atoms": 0.286, "formation_energy_eV_per_atom": -0.463, "structure_is_from": "the Materials Project"}, {"formula": "PdAu", "space_group": "I4_1/amd", "share_of_atoms": 0.191, "formation_energy_eV_per_atom": -0.111, "structure_is_from": "our own calculations"}], "energy_above_that_mixture_meV_per_atom": 81}, "notes_on_the_results": {"notes": ["No lower state came from starting with parallel spins."]}, "run_times": {"relaxation_and_ground_state": ["The learned potential PET-MAD, first guess at the structure, which DFT may not use (7 atoms): 9 s on 4 vCPUs (AMD EPYC).", "r²SCAN single point, 5 runs (7 atoms): from 7 s (294 k-points, spin-polarised, light settings) to 18 s (810 k-points) on 4 vCPUs (Intel Xeon), summing to 56 s.", "r²SCAN relaxation (7 atoms, 384 k-points, 6 steps): 17 s on 4 vCPUs (Intel Xeon).", "r²SCAN relaxation (7 atoms, 810 k-points, 6 steps): 8 s on 16 vCPUs (AMD EPYC).", "r²SCAN single point with band energies (7 atoms, 384 k-points, bands at 205 k-points): 10 s on 4 vCPUs (AMD EPYC).", "r²SCAN single point with density of states (7 atoms, 216 k-points, 1,728-point k-mesh for the density of states): 23 s on 4 vCPUs (Intel Xeon).", "r²SCAN+SOC single point with density of states (7 atoms, 216 k-points, 1,728-point k-mesh for the density of states): 16 s on 16 vCPUs (AMD EPYC).", "Together these used 14 vCPU-minutes."]}}